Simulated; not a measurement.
{"formula": "LaCuAuGa2", "space_group": "Imm2", "property": "plasma frequency and Fermi velocity", "method": {"name": "r²SCAN", "program": "The DFT code and BoltzTraP2 26.3.1", "known_error": "In our tests on 28 metals, its plasma frequencies missed the measured ones by 13% in the median and were mostly too high, most of all in the magnets Fe and FeSn, at 1.7 and 2.6 times the measured."}, "notes": ["BoltzTraP2 interpolated the bands from 320 irreducible k-points. The sums over the Fermi surface are at 300 K, without spin–orbit coupling. The plasma frequency is Drude's, unscreened. All electrons are taken to have one mean free path λ, which isn't calculated. Correlations that make electrons heavier are left out."], "values": {"plasma_frequency_eV": 4.93, "rms_fermi_velocity_1e5_m_per_s": 5.66, "resistivity_times_mean_free_path_1e-16_ohm_m2": 12.7, "lowest_plasma_frequency_eV": 4.47, "highest_plasma_frequency_eV": 5.3, "resistivity_times_mean_free_path_along_best_axis_1e-16_ohm_m2": 11.2, "resistivity_times_mean_free_path_along_worst_axis_1e-16_ohm_m2": 15.9}, "structure": {"cell": {"a": 4.367, "b": 4.402, "c": 10.251}, "sites": [["La", "2a", 0, 0, 0], ["Cu", "2a", 0, 0, 0.3785], ["Au", "2b", 0, 0.5, 0.2465], ["Ga", "2a", 0, 0, 0.6105], ["Ga", "2b", 0, 0.5, 0.7576]], "relaxed_in": "r²SCAN", "starting_structure": "a calculated one from the Alexandria database"}, "ground_state": {"method": "r²SCAN", "program": "dft", "energy_above_hull_meV_per_atom": 76, "magnetic_order": "none"}, "notes_on_the_results": {"notes": ["The plasma frequency is 5.30 eV along a, 4.97 along b and 4.47 along c, with a root mean square of 4.93. On their own k-mesh, these sums have 0.57 states per eV and atom at the Fermi level.", "The resistivity times λ is 11.2 × 10⁻¹⁶ Ω m² along a, 11.9 along b and 15.9 along c, with a harmonic mean of 12.7."]}, "run_times": {"this_property": ["r²SCAN single point with band energies, 3 runs (5 atoms, 480 k-points): from 35 s (bands at 152 k-points) to 68 s (bands at 320 k-points) on 4 vCPUs (Intel Xeon), summing to 2.5 min.", "BoltzTraP2, band interpolation and Boltzmann transport, 2 runs (5 atoms, 4 bands): 6 s (320 irreducible k-points) and 8 s (152 irreducible k-points) on 4 vCPUs (AMD EPYC).", "Together these used 11 vCPU-minutes."]}}